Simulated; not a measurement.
{"formula": "Y(SH)3", "space_group": "P6_3/m", "property": "band gap", "method": {"name": "HSE06, without phonons or spin–orbit coupling, but for the values that name the coupling", "program": "dft", "known_error": "In our tests on 150 semiconductors to which it gave 1 to 4 eV, HSE06 missed the measured gap by 0.3 eV on average, and was up to about 1 eV too narrow in ionic ones."}, "structure": {"cell": {"a": 7.868, "c": 4.146}, "sites": [["Y", "2c", "1/3", "2/3", 0.25], ["H", "6h", 0.2534, 0.1172, 0.25], ["S", "6h", 0.407, 0.0872, 0.25]], "relaxed_in": "r²SCAN", "starting_structure": "a calculated one, made by putting other elements into a structure from the Materials Project or the Crystallography Open Database and relaxing it with the learned potential PET-OMat"}, "values": {"band_gap_eV": 3.22, "gap_type": "direct", "valence_top_at": "Γ", "conduction_bottom_at": "Γ", "least_direct_gap_eV": 3.22, "band_gap_with_spin_orbit_eV": 3.22}, "ground_state": {"method": "r²SCAN", "program": "dft", "energy_above_hull_meV_per_atom": 17, "band_gap_eV": 2.6, "magnetic_order": "none"}, "notes_on_the_results": {"notes": ["Spin–orbit coupling doesn't change the gap in r²SCAN on this structure, and so is taken not to change HSE06's."]}, "run_times": {"this_property": ["HSE06 single point with band energies (14 atoms, 54 k-points, bands at 1 k-point): 6 s on 16 vCPUs (Intel Xeon 6975P-C).", "r²SCAN+SOC single point with band energies (14 atoms, 54 k-points, with a search for the band edges over many further k-points): 6 s on 16 vCPUs (Intel Xeon).", "Together these used 3.2 vCPU-minutes.", "Of these, the runs added for a study of the band edges with spin–orbit coupling (methods run: r²SCAN+SOC) used 96 vCPU-seconds.", "A calculation may also rest on runs that weren't added for it."]}}